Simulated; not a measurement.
{"formula": "Ti2NiAl", "space_group": "I4/mmm", "property": "electric field gradients and quadrupole couplings", "method": {"name": "r²SCAN", "program": "our DFT code", "known_error": "In our tests on 74 crystals, none a known magnet or with a U, 83 quadrupole couplings lay typically 10% from the measured ones, but small ones can be far off, and in four salts with nearly degenerate d orbitals Fe's Mössbauer splittings were mostly 1.6 to 3 times too large."}, "notes": ["The gradients are for atoms at rest. Vzz is the tensor's principal value of largest size. A coupling is the size of eQVzz/h, for the isotope's tabulated quadrupole moment Q (Stone, IAEA, INDC(NDS)-0833, 2021). A site's number counts its element's sites in the structure's order.", "The gradient at Ni is less sure than the known error says. In our repeats of gradients over 0.3 × 10²¹ V/m² that passed our other checks, our DFT code's and VASP's sizes differed by over a quarter at 17 of 48 sites of Ni and 12 of 44 of Ir, against 4% of all others.", "The gradients are those of the magnetic state, whose order, uneven filling of the orbitals or slight distortion can give a site a gradient or an asymmetry that the structure's symmetry forbids. Where it makes a site's atoms differ, the largest is given. An NQR line leaves out the hyperfine field of that order, which would split it.", "The remaining notes are on the crystal's structure and ground state.", "r²SCAN can give a metal moments that are too large, or that the real one lacks, and can choose the wrong order."], "caution": "Some of these results are doubtful; see the notes after them.", "values": {"sites": {"Ti1": {"Vzz_1e21_V_per_m2": -3.99, "asymmetry": 0.36, "isotope": "49Ti", "quadrupole_coupling_size_MHz": 23.8, "highest_NQR_line_MHz": 5.04}, "Ti2": {"Vzz_1e21_V_per_m2": -0.92, "asymmetry": 0.0, "isotope": "49Ti", "quadrupole_coupling_size_MHz": 5.5, "highest_NQR_line_MHz": 1.18}, "Ni": {"Vzz_1e21_V_per_m2": 1.99, "asymmetry": 0.0, "isotope": "61Ni", "quadrupole_coupling_size_MHz": 7.79, "highest_NQR_line_MHz": 3.89}, "Al": {"Vzz_1e21_V_per_m2": 0.08, "asymmetry": 0.0, "Vzz_axis": "along c", "isotope": "27Al", "quadrupole_coupling_size_MHz": 0.268, "highest_NQR_line_MHz": 0.08}}}, "structure": {"cell": {"a": 4.165, "c": 13.441}, "sites": [["Ti", "4c", 0, 0.5, 0], ["Ti", "4e", 0, 0, 0.1396], ["Ni", "4d", 0, 0.5, 0.25], ["Al", "4e", 0, 0, 0.3548]], "relaxed_in": "r²SCAN", "starting_structure": "a calculated one from the Alexandria database"}, "ground_state": {"method": "r²SCAN", "program": "our DFT code", "energy_above_hull_meV_per_atom": 24, "magnetic_order": "antiferromagnetic"}, "notes_on_the_results": {"notes": ["By Löwdin's projections, Al's p orbital along the axis of Vzz holds 0.93 electrons, and the two across it 0.95 each on average. These counts move charge from anions to cations, so they compare only between sites with like neighbours, and to about 0.03 electron. In our tests an imbalance of under 0.2 electron followed the gradient poorly.", "At Ti1, Ti2 and Ni, a coarser mesh of k-points may change the gradient by up to a quarter, or by 0.04 × 10²¹ V/m² where it is small."]}, "run_times": {"this_property": ["Our DFT code, r²SCAN single point with electric field gradients, 2 runs (8 atoms, spin-polarised): 46 s (1,728 k-points) and 90 s (3,456 k-points) on 16 vCPUs (AMD EPYC).", "Our DFT code, r²SCAN single point (8 atoms, 800 k-points, spin-polarised): 28 s on 16 vCPUs (AMD EPYC).", "Together these used 44 vCPU-minutes."]}}